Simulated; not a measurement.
{"material": "rock-salt CaO, stress-free", "wanted": "its energy against competing phases", "series": ["rock-salt MO, stress-free: M changes"], "method": "Plane-wave PAW DFT in VASP 6.6.1 (a patched build, r10), at 0 K and without spin, in a neutral periodic cell, Ca₈O₈. It has a cutoff of 600 eV, mostly the GW potentials, a correction for Pulay stress, and 32 k-points, moved a quarter of a step off Γ. The learned potential PET-MAD searched for distortions from 34 shaken starts, and PBEsol relaxed its lowest minimum. Each functional relaxed the atoms and the lattice itself, and went on downhill wherever a vibration at Γ was unstable, alone or with a strain, whose stiffness was taken from the learned potential. So only distortions with this cell's period were tried. Each other phase has its own search and relaxations, in a cell and on a k-mesh of its own. The wurtzite cell had no test of its vibrations in DFT. HSE06's energies are for the r²SCAN+rVV10 structures, as PBEsol's on a fine k-mesh plus the hybrid's change from it on a coarse one.", "definitions": "A formula unit is that of the undoped host, CaO, with its share of any added or missing atoms. Energies have no zero-point or thermal part, and no surfaces. A cell's framework is the bonds of the cations on Ca's sites, up to 1.3 times each one's mean length. The cell counts as its phase while it keeps most of the ideal framework's bonds, gains few others, and keeps roughly its shape, so it may be tilted, distorted, or rebuilt around a dopant. Coordinations are Hoppe's effective ones. Wurtzite includes its flattened form, in which each atom has five bonds.", "known_errors": ["Against measurements, where the first method is judged by marks that were set beforehand.", "Whether (Be,Mg)O films grow as rock salt or as wurtzite, in r²SCAN+rVV10, PBEsol, the LDA and HSE06: it's right in 2, 2, 2 and 2 of 2 (mark 100%). That passes.", "In four cases, finer k-meshes moved these energies by up to 1.5 meV per formula unit (6% of that difference), and HSE06's by up to 4 meV (1% of that one).", "The learned potential slightly favours polar forms. Of the first 135 cells that were searched again from another seed, two ended lower, by 1 and 4 meV per formula unit. "], "the wurtzite phase's energy over the rock-salt one's, in meV per formula unit": {"r²SCAN+rVV10": 241.4, "PBEsol": 179.7, "LDA": 222.0, "HSE06": 160.7, "methods_agree_on_the_sign": "yes"}, "each_phase_in_r²SCAN+rVV10": {"rock-salt": {"space_group": "Fm-3m", "a_b_c_A": [4.777, 4.777, 4.777], "volume_per_formula_unit_A3": 27.25, "mean_bond_A_and_coordination": {"Ca": [2.388, 6.0]}, "framework's_bonds": {"ideal": 48, "lost": 0, "new": 0}, "largest_shift_from_an_ideal_site_A": 0.0, "HSE06_gap_eV": 5.34}, "wurtzite": {"space_group": "P6_3/mmc", "a_b_c_A": [3.966, 3.965, 4.756], "volume_per_formula_unit_A3": 32.38, "mean_bond_A_and_coordination": {"Ca": [2.32, 4.9]}, "framework's_bonds": {"ideal": 16, "lost": 0, "new": 4}, "largest_shift_from_an_ideal_site_A": 0.55, "HSE06_gap_eV": 4.65}}, "run_times": ["a search with the learned potential PET-MAD, 2 runs (8 to 16 atoms): 27 to 34 s each on 16 vCPUs (AMD EPYC).", "PBEsol permittivity and Born charges by perturbation theory in Quantum ESPRESSO (16 atoms): 1,695 s on 16 vCPUs (AMD EPYC).", "PBEsol forces on displaced atoms in Quantum ESPRESSO, 3 runs (16 atoms): 514 to 687 s each on 16 vCPUs (AMD EPYC)."]}